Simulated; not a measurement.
{"formula": "Rb2KV2F7", "space_group": "I4/mmm", "property": "refractive index and optical absorption", "method": {"name": "r²SCAN+U by independent particles, moved to HSE06's gap, without excitons, local fields, phonons or spin–orbit coupling", "program": "dft", "known_error": "We have no test on magnets, and in our tests on 54 other crystals with direct gaps over 1.2 eV, it missed the refractive index measured below the gap by 3% on average."}, "notes": ["In a magnet one shift for all transitions is crude, and those within an ion's own shell, which colour many such crystals, are missing.", "The onsets share the error of HSE06's gap. In our tests on 44 magnetic insulators of 3d metals, HSE06 missed the measured gap, mostly an edge of absorption, by 0.7 eV on average, and was usually too wide.", "The remaining notes are on the crystal's structure and ground state.", "In our tests on five chlorides and bromides, the gap in r²SCAN with a U was up to 1.5 eV too narrow. We have tested no fluoride, whose gap may be several eV too narrow.", "r²SCAN+U can choose the wrong magnetic order, or give one to a crystal that really has none."], "structure": {"cell": {"a": 4.159, "c": 22.058}, "sites": [["Rb", "4e", 0, 0, 0.1846], ["K", "2a", 0, 0, 0], ["V", "4e", 0, 0, 0.406], ["F", "2b", 0, 0, 0.5], ["F", "4e", 0, 0, 0.3115], ["F", "8g", 0, 0.5, 0.0918]], "relaxed_in": "r²SCAN+U (U = 1 eV on V)", "starting_structure": "a calculated one from the Alexandria database"}, "values": {"refractive_index_at_long_wavelengths": 1.5, "electronic_permittivity": 2.25, "refractive_index_at_589_nm": 1.51, "birefringence_at_long_wavelengths": 0.002, "birefringence_at_589_nm": 0.002, "abbe_number": 70, "onset_of_direct_absorption_at_1_per_μm_eV": 5.41, "onset_above_band_gap_eV": 2.02, "onset_of_direct_absorption_at_10_per_μm_eV": 5.83, "direct_absorption_at_589_nm_per_μm": 0, "efficiency_of_an_ideal_solar_cell_0.5_μm_thick_by_direct_absorption_percent": 0.0}, "ground_state": {"method": "r²SCAN+U", "program": "dft", "energy_above_hull_meV_per_atom": 2, "magnetic_order": "antiferromagnetic"}, "notes_on_the_results": {"notes": ["Every transition is moved up by 0.88 eV, which makes the least direct gap 3.40 eV, as in HSE06. That is also its band gap.", "The transition across r²SCAN+U's least direct gap is forbidden or nearly so: its Kane energy 2|p|²/m is under 0.01 eV. No transition at that point up to 3.0 eV higher has a mean Kane energy of 1 eV.", "Direct absorption that is under 1 per μm, but can still matter in a thick piece, begins at the least direct gap of 3.40 eV.", "Some polarisation reaches 1 per μm at 5.39 eV, and at 5.48 eV all of them do, a spread of 0.09 eV. By axis, it is first reached at 5.47 eV across c and 5.39 eV along c.", "Up to 10 eV, the mean ε₂, smoothed by 0.1 eV, has peaks of 0.90 at 5.9 eV and 0.65 at 9.5 eV."]}, "run_times": {"this_property": ["HSE06 single point with band energies (24 atoms, 20 k-points, bands at 5 k-points, spin-polarised): 63 s on 16 vCPUs (Intel Xeon).", "r²SCAN+U single point with independent-particle optics (24 atoms, 100 k-points, 201 bands, k·p interpolation between the k-points, spin-polarised): 73 s on 16 vCPUs (Intel Xeon).", "r²SCAN+U single point with independent-particle optics (24 atoms, 100 k-points, 1 k-point for the optics, 60 empty bands, spin-polarised): 22 s on 16 vCPUs (AMD EPYC).", "Together these used 42 vCPU-minutes."]}}